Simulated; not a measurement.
{"material": "amorphous B₀.₉Ti₀.₁O₁.₅₅ on monolayer MoS₂", "family": "amorphous insulators on monolayer channels", "design": {"channel": "MoS2", "host": "B", "guest": "Ti", "share": 0.1, "nitrogen": 0}, "what": "one periodic stack of amorphous B₀.₉Ti₀.₁O₁.₅₅ and monolayer MoS₂, with two interfaces", "formula": "Mo12Ti5B50H8O89S24", "method": "A stack is periodic, with one perfect trigonal prismatic sheet of 12 formula units between the two faces of a film of the insulator. The film was melted and quenched alone by the learned potential PET-MAD, with every mass set to 25 u, and four hydrogens on each face, which extra anions balance (two H₂O in an oxide). Restraints kept it within 21 Å, the anions apart, and each hydrogen on an anion near its face. That potential, with D3's dispersion, laid the sheet on the film and set the stack's height. Then r²SCAN+rVV10 relaxed its atoms for up to about eight steps at Γ, and r²SCAN at one other k-point lined up the sheet and the film's middle by the potentials at their atoms. The insulator's edges are medians over 6 cells of the glass alone, which PET-MAD quenched and r²SCAN relaxed. They are from PBE0 with 1/ε∞ of exact exchange, in one snapshot of PET-MAD's zero-point and 300 K vibrations. The sheet is cut from the 2H crystal, as r²SCAN+rVV10 relaxes that. Its edges are the free sheet's in HSE06, each moved as spin–orbit coupling moves r²SCAN's. The code is our DFT code, but for the crystal, the spin–orbit shifts and the glass's ε∞, which are VASP's.", "check_against_measurements": {"summary": "This method failed its check, against 20 barriers for holes by photoemission on MoS₂ and WS₂ of one or more layers. A change of insulator was 1.31 eV off (root mean square), where 0.5 was allowed and predicting no change gives 1.28. The values were 1.0 eV off, and the worst, one each of TiO₂ and ZnO, 2.5 eV. Three changes of channel on silica were 0.95 eV off, against 0.57. Six conduction edges by internal photoemission were from 0.4 eV too low to 1.4 eV too high. These figures are from before hydrogen was tethered to the anions in the melt. The channel's gap, which the barrier for electrons subtracts, is unchecked, as are the density, the permittivity and the bonds.", "properties": {}}, "caveats": ["The barriers rest on the dipoles of the film's faces, which the potential and the assumed amount of hydrogen set, and the standard errors leave that out. The potential feels no long-range field, and nothing keeps a film unpolarised. So a stack's barriers are for the film's middle, between faces whose own can differ by 2 eV. An insulator that is grown on a sheet may meet it quite differently, and its screening of the sheet's gap isn't included.", "A stack has a gap if r²SCAN gives it over 0.3 eV at its one k-point. The others are averaged in, and the mean is unsound if they are the majority.", "By our own rule, a cell is partly crystallised if its cations' strongest Bragg peak is over half a perfect crystal's. Glassy ones have 0.15 to 0.4 of it, and some lie between.", "The hybrid's gaps of these glasses can miss those of real films by about 2 eV either way. Silica's is 9.9 eV against a measured 8.9 (Afanas'ev and Stesmans, 2000).", "The quick quench leaves defects in some films, such as molecules of water, or silicon with under four anions."], "this_stack": {"electron_barrier_ev": 2.596, "hole_barrier_ev": 3.988, "r2scan_gap_at_one_k_point_ev": 2.133}, "mean_of_all_stacks": {"electron_barrier_ev": 2.406, "hole_barrier_ev": 4.178, "percent_with_a_gap": 93.75}, "partly_crystallised": false, "strongest_bragg_peak_of_the_cations": 0.151, "closest_pair_across_without_hydrogen": {"atoms": "S–O", "angstrom": 3.15}, "hydrogens_on_no_anion": 0, "oxygens_with_two_or_more_hydrogens": 2, "quench_ps": 14.7, "structure_from_learned_potential": {"lattice_angstrom": [[11.0, 0.0, 0.0], [-5.5, 9.526, 0.0], [0.0, 0.0, 26.142]], "sites_fractional": [["Mo", 0.1584, 0.6597, 0.0607], ["S", 0.8255, 0.3263, 0.0016], ["S", 0.8261, 0.3274, 0.1201], ["Mo", 0.3254, 0.9933, 0.061], ["S", 0.992, 0.6597, 0.0009], ["S", 0.9909, 0.6598, 0.1197], ["Mo", 0.1595, 0.1594, 0.0606], ["S", 0.825, 0.8259, 0.001], ["S", 0.8258, 0.8263, 0.12], ["Mo", 0.3263, 0.493, 0.0608], ["S", 0.9925, 0.1593, 0.0011], ["S", 0.9917, 0.1584, 0.1196], ["Mo", 0.4928, 0.826, 0.0608], ["S", 0.1598, 0.4933, 0.0013], ["S", 0.1592, 0.4933, 0.1202], ["Mo", 0.4924, 0.3267, 0.0611], ["S", 0.1596, 0.9929, 0.0011], ["S", 0.158, 0.9919, 0.1201], ["Mo", 0.6589, 0.6594, 0.0607], ["S", 0.3267, 0.3271, 0.0013], ["S", 0.3256, 0.3267, 0.1204], ["Mo", 0.8255, 0.9921, 0.0606], ["S", 0.4922, 0.6593, 0.0013], ["S", 0.4927, 0.6595, 0.1203], ["Mo", 0.6582, 0.1592, 0.0612], ["S", 0.3261, 0.827, 0.0015], ["S", 0.3261, 0.827, 0.12], ["Mo", 0.8249, 0.4936, 0.0605], ["S", 0.4914, 0.16, 0.002], ["S", 0.4916, 0.16, 0.1206], ["Mo", 0.9917, 0.826, 0.0603], ["S", 0.6582, 0.4928, 0.0013], ["S", 0.6594, 0.4937, 0.1203], ["Mo", 0.9927, 0.326, 0.0606], ["S", 0.6595, 0.9931, 0.0018], ["S", 0.6595, 0.9929, 0.1204], ["O", 0.3502, 0.56, 0.5837], ["B", 0.8426, 0.2759, 0.6992], ["O", 0.2205, 0.1753, 0.4765], ["B", 0.7465, 0.4767, 0.7906], ["O", 0.3759, 0.9074, 0.3668], ["O", 0.5618, 0.3309, 0.5832], ["O", 0.9938, 0.3005, 0.8238], ["O", 0.6556, 0.3563, 0.3117], ["B", 0.2871, 0.4216, 0.5694], ["O", 0.417, 0.0711, 0.6221], ["O", 0.3626, 0.3537, 0.5702], ["O", 0.0853, 0.7488, 0.3379], ["B", 0.2303, 0.366, 0.3135], ["Ti", 0.1483, 0.0288, 0.52], ["B", 0.958, 0.1231, 0.2479], ["O", 0.5981, 0.7012, 0.5671], ["B", 0.7755, 0.9953, 0.3055], ["B", 0.7448, 0.6099, 0.5135], ["O", 0.4129, 0.1498, 0.7439], ["O", 0.009, 0.0322, 0.2537], ["O", 0.3466, 0.7357, 0.3046], ["O", 0.1156, 0.5518, 0.3314], ["O", 0.9874, 0.027, 0.5371], ["O", 0.7006, 0.8527, 0.3043], ["O", 0.8406, 0.4741, 0.7668], ["B", 0.4438, 0.8954, 0.7845], ["B", 0.4796, 0.7547, 0.8578], ["B", 0.6953, 0.7907, 0.5304], ["O", 0.8232, 0.0732, 0.3498], ["O", 0.2981, 0.2381, 0.6933], ["O", 0.4679, 0.6238, 0.8616], ["O", 0.4409, 0.7704, 0.5375], ["O", 0.0898, 0.8661, 0.4823], ["B", 0.0769, 0.8635, 0.3259], ["O", 0.1947, 0.0246, 0.5887], ["O", 0.7193, 0.3236, 0.5232], ["B", 0.1359, 0.04, 0.2562], ["B", 0.1359, 0.775, 0.4815], ["O", 0.1066, 0.2945, 0.3407], ["O", 0.8202, 0.0725, 0.2606], ["O", 0.5174, 0.4803, 0.6376], ["O", 0.6506, 0.4832, 0.8187], ["O", 0.4409, 0.3576, 0.4504], ["O", 0.7485, 0.179, 0.4443], ["O", 0.8279, 0.8526, 0.6701], ["O", 0.9133, 0.2491, 0.7377], ["O", 0.7717, 0.5536, 0.5545], ["O", 0.2892, 0.5039, 0.3009], ["B", 0.4803, 0.7805, 0.7134], ["B", 0.5697, 0.502, 0.686], ["O", 0.7847, 0.751, 0.5121], ["B", 0.2973, 0.2903, 0.448], ["O", 0.7499, 0.1588, 0.8049], ["O", 0.4945, 0.5927, 0.4697], ["B", 0.4087, 0.8724, 0.3208], ["B", 0.4508, 0.0242, 0.3968], ["B", 0.1312, 0.343, 0.8137], ["Ti", 0.1462, 0.2561, 0.7076], ["O", 0.1664, 0.2798, 0.7761], ["O", 0.0054, 0.3992, 0.496], ["O", 0.6138, 0.8279, 0.6962], ["O", 0.4878, 0.3199, 0.2501], ["B", 0.8872, 0.8451, 0.3815], ["B", 0.8846, 0.0546, 0.3923], ["B", 0.2899, 0.7274, 0.5301], ["Ti", 0.6095, 0.1867, 0.6278], ["B", 0.9209, 0.078, 0.5641], ["O", 0.7769, 0.3866, 0.6111], ["O", 0.0156, 0.9166, 0.3576], ["O", 0.4414, 0.0076, 0.8064], ["B", 0.5476, 0.872, 0.4962], ["O", 0.1356, 0.7011, 0.2259], ["B", 0.5338, 0.4912, 0.4629], ["B", 0.482, 0.3894, 0.598], ["O", 0.4105, 0.3894, 0.8422], ["O", 0.2555, 0.141, 0.2326], ["O", 0.6013, 0.5381, 0.294], ["B", 0.0308, 0.6095, 0.3293], ["B", 0.2488, 0.5997, 0.3141], ["O", 0.9099, 0.1919, 0.5404], ["O", 0.0438, 0.2569, 0.2312], ["B", 0.9134, 0.4419, 0.6272], ["B", 0.7058, 0.2157, 0.4007], ["O", 0.3838, 0.6399, 0.7107], ["O", 0.8619, 0.0316, 0.6102], ["B", 0.1091, 0.2672, 0.3912], ["O", 0.5308, 0.9945, 0.5001], ["O", 0.8918, 0.5288, 0.3186], ["O", 0.2253, 0.5927, 0.507], ["O", 0.298, 0.2946, 0.3013], ["O", 0.506, 0.9736, 0.2895], ["B", 0.8993, 0.9908, 0.6547], ["O", 0.1996, 0.4262, 0.6794], ["B", 0.2619, 0.5688, 0.683], ["O", 0.2337, 0.4511, 0.8419], ["B", 0.1551, 0.6419, 0.6124], ["B", 0.3265, 0.0449, 0.5831], ["O", 0.5098, 0.6559, 0.3826], ["O", 0.2362, 0.3425, 0.4157], ["B", 0.4536, 0.1318, 0.7908], ["O", 0.018, 0.5468, 0.5996], ["B", 0.504, 0.6875, 0.4329], ["O", 0.6554, 0.6334, 0.7035], ["O", 0.4526, 0.8804, 0.7333], ["B", 0.7812, 0.4073, 0.3364], ["O", 0.6661, 0.1106, 0.5845], ["O", 0.1449, 0.9355, 0.2822], ["O", 0.4339, 0.7878, 0.8144], ["B", 0.5176, 0.3704, 0.829], ["B", 0.3961, 0.9877, 0.4897], ["O", 0.5003, 0.237, 0.8275], ["O", 0.1494, 0.3451, 0.5548], ["B", 0.349, 0.2558, 0.2603], ["O", 0.5442, 0.8443, 0.8971], ["B", 0.3725, 0.4916, 0.8473], ["O", 0.3914, 0.0368, 0.4409], ["O", 0.7028, 0.2004, 0.689], ["O", 0.2119, 0.6449, 0.659], ["O", 0.3561, 0.0517, 0.5296], ["O", 0.0482, 0.6326, 0.4753], ["Ti", 0.7199, 0.1671, 0.5133], ["B", 0.6965, 0.7689, 0.6883], ["B", 0.8841, 0.236, 0.7896], ["B", 0.0315, 0.3198, 0.5292], ["O", 0.8432, 0.9212, 0.4094], ["O", 0.5373, 0.3881, 0.7175], ["O", 0.5087, 0.8081, 0.4471], ["B", 0.7136, 0.4095, 0.5644], ["O", 0.2327, 0.7407, 0.5769], ["O", 0.9946, 0.1657, 0.416], ["O", 0.5773, 0.1294, 0.3803], ["Ti", 0.6419, 0.6841, 0.3359], ["B", 0.5856, 0.4089, 0.2856], ["B", 0.4144, 0.259, 0.718], ["O", 0.7979, 0.34, 0.3772], ["O", 0.6302, 0.1351, 0.8959], ["B", 0.4649, 0.674, 0.5637], ["O", 0.9371, 0.3844, 0.6686], ["O", 0.6854, 0.9035, 0.5128], ["O", 0.2816, 0.825, 0.4917], ["O", 0.0057, 0.0891, 0.6829], ["O", 0.6671, 0.5235, 0.4738], ["B", 0.0925, 0.5419, 0.4915], ["O", 0.7945, 0.7072, 0.3714], ["H", 0.9983, 0.3122, 0.233], ["H", 0.2256, 0.7109, 0.2185], ["H", 0.1579, 0.7891, 0.242], ["H", 0.5222, 0.9354, 0.2588], ["H", 0.5589, 0.9386, 0.893], ["H", 0.574, 0.1695, 0.8794], ["H", 0.7336, 0.1581, 0.8415], ["H", 0.675, 0.1949, 0.925]]}, "structure_after_r2scan": {"lattice_angstrom": [[11.0, 0.0, 0.0], [-5.5, 9.526, 0.0], [0.0, 0.0, 26.142]], "sites_fractional": [["Mo", 0.1128, 0.6199, 0.067], ["S", 0.7797, 0.2856, 0.0078], ["S", 0.7805, 0.2871, 0.1273], ["Mo", 0.2801, 0.9534, 0.0677], ["S", 0.9464, 0.6202, 0.0073], ["S", 0.9457, 0.6191, 0.1268], ["Mo", 0.1138, 0.12, 0.0676], ["S", 0.7801, 0.7865, 0.0077], ["S", 0.78, 0.786, 0.1274], ["Mo", 0.2803, 0.4536, 0.0673], ["S", 0.947, 0.1195, 0.0078], ["S", 0.9462, 0.1188, 0.1269], ["Mo", 0.4471, 0.7862, 0.0673], ["S", 0.1133, 0.453, 0.0075], ["S", 0.1134, 0.4542, 0.1268], ["Mo", 0.4468, 0.2869, 0.0677], ["S", 0.1137, 0.9534, 0.0079], ["S", 0.1131, 0.9528, 0.1275], ["Mo", 0.6133, 0.6198, 0.0674], ["S", 0.2802, 0.2866, 0.0077], ["S", 0.2804, 0.2878, 0.1272], ["Mo", 0.7801, 0.9528, 0.0676], ["S", 0.4468, 0.6197, 0.0075], ["S", 0.447, 0.6198, 0.1272], ["Mo", 0.6132, 0.1196, 0.068], ["S", 0.2805, 0.7871, 0.0076], ["S", 0.2807, 0.7862, 0.1267], ["Mo", 0.7799, 0.4533, 0.0671], ["S", 0.4466, 0.1201, 0.0081], ["S", 0.4466, 0.1202, 0.1276], ["Mo", 0.9466, 0.7863, 0.0675], ["S", 0.6128, 0.453, 0.0075], ["S", 0.6141, 0.4537, 0.1271], ["Mo", 0.9468, 0.2862, 0.0674], ["S", 0.6141, 0.9535, 0.0083], ["S", 0.6132, 0.9526, 0.1276], ["O", 0.3654, 0.5692, 0.5797], ["B", 0.8483, 0.2807, 0.6993], ["O", 0.2443, 0.1898, 0.466], ["B", 0.7182, 0.4402, 0.7926], ["O", 0.393, 0.9257, 0.3612], ["O", 0.5854, 0.3473, 0.5778], ["O", 0.9749, 0.2707, 0.826], ["O", 0.6672, 0.3894, 0.3158], ["B", 0.3077, 0.4349, 0.5613], ["O", 0.4318, 0.0917, 0.6177], ["O", 0.3898, 0.3736, 0.5578], ["O", 0.0926, 0.7702, 0.347], ["B", 0.2475, 0.3967, 0.3124], ["Ti", 0.1702, 0.0499, 0.5121], ["B", 0.982, 0.1491, 0.2494], ["O", 0.6144, 0.7127, 0.5651], ["B", 0.7934, 0.0293, 0.3047], ["B", 0.7663, 0.6254, 0.5125], ["O", 0.4582, 0.1584, 0.7419], ["O", 0.0284, 0.0568, 0.2611], ["O", 0.3584, 0.7639, 0.2948], ["O", 0.1348, 0.5831, 0.3289], ["O", 0.0067, 0.0451, 0.5285], ["O", 0.7088, 0.8874, 0.3048], ["O", 0.8246, 0.4486, 0.775], ["B", 0.4472, 0.8749, 0.7819], ["B", 0.4635, 0.7282, 0.8581], ["B", 0.7119, 0.8036, 0.5284], ["O", 0.845, 0.1092, 0.3484], ["O", 0.3219, 0.243, 0.7021], ["O", 0.4491, 0.5959, 0.8625], ["O", 0.4573, 0.7837, 0.5362], ["O", 0.1089, 0.8827, 0.4775], ["B", 0.0913, 0.8878, 0.3341], ["O", 0.2153, 0.0597, 0.5825], ["O", 0.7478, 0.3414, 0.5206], ["B", 0.1544, 0.0622, 0.2634], ["B", 0.1537, 0.7904, 0.4787], ["O", 0.1257, 0.3304, 0.3408], ["O", 0.8437, 0.1034, 0.2594], ["O", 0.5198, 0.4793, 0.6323], ["O", 0.6094, 0.4375, 0.8147], ["O", 0.4639, 0.38, 0.4428], ["O", 0.7627, 0.1903, 0.4415], ["O", 0.85, 0.8593, 0.6614], ["O", 0.9078, 0.2469, 0.739], ["O", 0.7982, 0.5707, 0.553], ["O", 0.3042, 0.532, 0.2961], ["B", 0.5018, 0.7714, 0.7102], ["B", 0.5928, 0.501, 0.6768], ["O", 0.8036, 0.7659, 0.5109], ["B", 0.32, 0.3137, 0.4419], ["O", 0.7332, 0.1421, 0.8032], ["O", 0.5202, 0.6138, 0.4664], ["B", 0.4185, 0.8993, 0.3125], ["B", 0.4686, 0.0392, 0.3926], ["B", 0.1145, 0.3231, 0.817], ["Ti", 0.1652, 0.2567, 0.7082], ["O", 0.1605, 0.2798, 0.7759], ["O", 0.0252, 0.414, 0.4902], ["O", 0.6357, 0.822, 0.6927], ["O", 0.504, 0.3484, 0.2516], ["B", 0.8975, 0.8777, 0.3845], ["B", 0.9001, 0.0901, 0.3926], ["B", 0.3056, 0.7402, 0.5286], ["Ti", 0.6255, 0.2018, 0.6241], ["B", 0.9439, 0.0941, 0.5584], ["O", 0.7956, 0.3983, 0.6097], ["O", 0.031, 0.9445, 0.3647], ["O", 0.4301, 0.9802, 0.8025], ["B", 0.5631, 0.886, 0.4949], ["O", 0.1078, 0.7185, 0.2336], ["B", 0.5565, 0.5105, 0.4592], ["B", 0.5004, 0.4019, 0.5897], ["O", 0.3846, 0.3558, 0.8513], ["O", 0.2738, 0.1586, 0.2387], ["O", 0.6236, 0.5742, 0.2904], ["B", 0.046, 0.6362, 0.331], ["B", 0.2643, 0.6291, 0.3084], ["O", 0.9292, 0.2077, 0.5363], ["O", 0.0734, 0.2789, 0.2306], ["B", 0.9301, 0.4479, 0.6275], ["B", 0.7209, 0.2339, 0.399], ["O", 0.4059, 0.6307, 0.7057], ["O", 0.8918, 0.0482, 0.6054], ["B", 0.1279, 0.3006, 0.391], ["O", 0.5473, 0.0087, 0.4994], ["O", 0.9069, 0.5535, 0.3205], ["O", 0.2437, 0.6077, 0.5037], ["O", 0.3149, 0.3234, 0.3031], ["O", 0.5048, 0.0062, 0.2807], ["B", 0.9226, 0.0001, 0.6496], ["O", 0.2119, 0.4207, 0.6759], ["B", 0.2813, 0.564, 0.6793], ["O", 0.2114, 0.422, 0.8494], ["B", 0.1748, 0.6444, 0.6108], ["B", 0.3434, 0.0701, 0.5784], ["O", 0.5157, 0.6734, 0.3794], ["O", 0.2561, 0.3742, 0.4155], ["B", 0.4506, 0.1095, 0.79], ["O", 0.0381, 0.5457, 0.5988], ["B", 0.5175, 0.7042, 0.4303], ["O", 0.6862, 0.6323, 0.6924], ["O", 0.4716, 0.8678, 0.7313], ["B", 0.7944, 0.435, 0.3387], ["O", 0.6843, 0.1243, 0.5816], ["O", 0.1622, 0.9589, 0.2907], ["O", 0.4368, 0.767, 0.8116], ["B", 0.4819, 0.3287, 0.8326], ["B", 0.4144, 0.0025, 0.487], ["O", 0.4572, 0.1929, 0.8314], ["O", 0.1706, 0.3563, 0.5466], ["B", 0.3659, 0.2804, 0.2632], ["O", 0.513, 0.8115, 0.8997], ["B", 0.3507, 0.4619, 0.8533], ["O", 0.4096, 0.0467, 0.4376], ["O", 0.7116, 0.2057, 0.685], ["O", 0.2361, 0.6458, 0.6564], ["O", 0.3732, 0.0702, 0.5252], ["O", 0.0659, 0.6479, 0.4725], ["Ti", 0.739, 0.1805, 0.511], ["B", 0.7213, 0.7687, 0.6806], ["B", 0.8698, 0.2196, 0.7897], ["B", 0.051, 0.3337, 0.523], ["O", 0.8531, 0.956, 0.4105], ["O", 0.5716, 0.3849, 0.7049], ["O", 0.5216, 0.8234, 0.4458], ["B", 0.7387, 0.4254, 0.5617], ["O", 0.2463, 0.7472, 0.5758], ["O", 0.0133, 0.1998, 0.416], ["O", 0.5951, 0.146, 0.3767], ["Ti", 0.6536, 0.7158, 0.3332], ["B", 0.6023, 0.4414, 0.2862], ["B", 0.448, 0.2615, 0.716], ["O", 0.81, 0.3638, 0.3788], ["O", 0.6062, 0.0992, 0.8965], ["B", 0.4812, 0.686, 0.5615], ["O", 0.9478, 0.3943, 0.6713], ["O", 0.701, 0.9158, 0.511], ["O", 0.2977, 0.84, 0.4913], ["O", 0.0237, 0.095, 0.6808], ["O", 0.6854, 0.5362, 0.474], ["B", 0.1114, 0.5572, 0.4875], ["O", 0.8021, 0.7417, 0.3716], ["H", 0.0302, 0.336, 0.2266], ["H", 0.1802, 0.7125, 0.2148], ["H", 0.154, 0.8148, 0.2457], ["H", 0.5153, 0.9734, 0.2478], ["H", 0.5329, 0.9079, 0.8959], ["H", 0.5373, 0.124, 0.8853], ["H", 0.7157, 0.1339, 0.8399], ["H", 0.6451, 0.1486, 0.9282]]}, "definitions": "The barrier for holes is the channel's valence edge less the insulator's, and that for electrons is the insulator's conduction edge less the channel's. By our own rule, the glass's valence edge passes over one filled level for every 20 anions, which in oxides usually puts it 0.2 to 0.7 eV under the highest, and with nitrogen can put it further. Its conduction edge passes over up to as many empty levels that are spread over fewer than ten atoms.", "run_times": ["r²SCAN and HSE06 on the channel in our DFT code, 2 runs (3 to 12 atoms): 8 to 30 s each on 16 vCPUs (AMD EPYC, Intel Xeon).", "melt, quench and vibrations of the glass with PET-MAD, 6 runs (130 atoms): 2,050 to 2,421 s each on 4 vCPUs (Intel Xeon).", "r²SCAN relaxation of the glass in our DFT code, 6 runs (130 atoms): 234 to 874 s each on 16 vCPUs (AMD EPYC).", "levels of the glass in our DFT code, once with HSE06 and twice with dielectric-dependent PBE0, 6 runs (130 atoms): 256 to 439 s each on 16 vCPUs (AMD EPYC).", "melt and quench of the film with PET-MAD, 16 runs (152 atoms): 2,511 to 3,055 s each on 4 vCPUs (AMD EPYC).", "relaxation of the sheet on the film with PET-MAD and D3, 16 runs (188 atoms): 616 to 870 s each on 4 vCPUs (AMD EPYC).", "r²SCAN+rVV10 relaxation of the stack in our DFT code, 16 runs (188 atoms): 75 to 127 s each on 16 vCPUs (AMD EPYC, Intel Xeon)."]}